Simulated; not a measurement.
{"formula": "NaFeO2", "space_group": "Pna2_1", "property": "relaxed structure and ground state", "method": {"name": "r²SCAN", "program": "VASP 6.6.1", "in_general": "The crystal is relaxed with density functional theory in VASP, a plane-wave PAW code, using r²SCAN, a meta-GGA functional, with spin. DFT starts from a learned potential's guess (PET-MAD or PET-OMat) where that lies near the starting structure, and from the starting structure too where the guess goes far. A few collinear magnetic orders are tried wherever a moment survives, and the relaxation keeps the starting symmetry unless such an order lowers it. All this is at 0 K, for perfectly ordered crystals, without zero-point energy, spin–orbit coupling, a Hubbard U or long-range dispersion forces. VASP gives the energies, forces and stresses, and our own optimiser moves the atoms and the cell, with the stress corrected for the finite cutoff."}, "structure": {"cell": {"a": 5.666, "b": 7.049, "c": 5.367}, "sites": [["Na", "4a", 0.0784, 0.1225, 0], ["Fe", "4a", 0.0692, 0.627, 0.0124], ["O", "4a", 0.0441, 0.5885, 0.3537], ["O", "4a", 0.1137, 0.1616, 0.4307]], "relaxed_in": "r²SCAN", "starting_structure": "a measured one from the Crystallography Open Database", "before_relaxation": {"space_group": "Pna2_1", "cell": {"a": 5.672, "b": 7.136, "c": 5.377}, "sites": [["Na", "4a", 0.084, 0.151, 0], ["Fe", "4a", 0.062, 0.63, 0.011], ["O", "4a", 0.043, 0.584, 0.35], ["O", "4a", 0.12, 0.153, 0.438]]}}, "values": {"volume_Å3_per_atom": 13.4, "density_g_per_cm3": 3.43, "formation_energy_eV_per_atom": -1.814, "cohesive_energy_eV_per_atom": 4.65, "band_gap_eV": 2.66, "least_direct_gap_eV": 2.68, "magnetic_order": "antiferromagnetic", "net_spin_moment_μB_per_formula_unit": 0.0, "largest_atomic_spin_moment_μB": 3.53}, "measured": ["Measured at an unlisted temperature: a = 5.672 Å, b = 7.136 Å and c = 5.377 Å (Bertaut et al., Journal de physique, 1964; COD 1008191). The relaxed volume is 1.5% smaller. In the measured cell, the relaxed fractional coordinates put every atom within 0.21 Å of its measured place."], "notes_on_the_results": {"notes": ["Relaxed NaFeO₂: space group Pna2_1, 16 atoms in the primitive cell, 13.40 Å³ per atom, 3.43 g/cm³", "Neighbours: Na has 5 O (4 at 2.29 to 2.34 and 1 at 3.07 Å) [2 more O at 3.57 to 3.62 Å]. Fe has 4 O (2 at 1.86 and 2 at 1.87 Å) [FeO₄ tetrahedron]. O1 has 2 Fe at 1.86 Å (127° apart) and 2 Na at 2.29 Å. O2 has 2 Fe at 1.87 Å (126° apart) and 3 Na (1 at 2.31, 1 at 2.34 and 1 at 3.07 Å). The shortest Na–Fe distance is 3.27 Å, Na–Na 3.31 Å and Fe–Fe 3.32 Å.", "DFT ends in this structure both from the starting structure and from a learned potential's guess.", "Formation energy: −1.814 eV per atom, from bcc Na (space group Im-3m), ferromagnetic bcc Fe (space group Im-3m) and O₂ molecules.", "Cohesive energy: 4.65 eV per atom, from free atoms. The elements' own are Na 1.08, Fe 4.66, O 2.81.", "Magnetism: antiferromagnetic, with no net moment. Spins are opposed in all of the Fe–Fe pairs at 3.32 Å. The spins form alternating (010) layers, 1.8 Å apart. The moments within atomic spheres, whose radii are about 0.4 of each atom's shortest bond and so grow with it, are Fe ±3.53 μB.", "This is the lowest state found from 14 collinear starts. On the structure relaxed from parallel spins, rougher runs with fewer k-points give the states these energies in meV per Fe, by the share of Fe–Fe pairs that are opposed: this order (all at 3.31 Å, all at 3.35 Å and all at 6.11 Å), −378; all at 3.31 Å, half at 3.35 Å and half at 6.11 Å, −289; half at 3.31 Å, all at 3.35 Å and all at 6.11 Å, −287; half at 3.31 Å, all at 3.35 Å and none at 6.11 Å, −287; parallel, 0. With each relaxed and with the full k-points, this state lies 410 meV per Fe below parallel spins. The list leaves out further states, from −198 up.", "Band gap (r²SCAN): 2.66 eV, indirect, from the zone-boundary point k = (0, 0.5, 0.5) to the zone-boundary point k = (0.5, 0.5, 0.5). The least direct gap is 2.68 eV, at the zone-boundary point k = (0.5, 0.5, 0.5). Here k is in the reciprocal axes of the conventional cell."]}, "run_times": {"this_calculation": ["VASP, r²SCAN single point, 10 runs (16 atoms, light settings): from 3.2 min (24 k-points) to 8.7 min (32 k-points, spin-polarised) on 4 vCPUs (AMD EPYC), summing to 61 min.", "VASP, r²SCAN single point, 10 runs (spin-polarised): from 6.1 min (32 atoms, 12 k-points, light settings) to 15 min (32 atoms, 16 k-points, light settings) on 16 vCPUs (AMD EPYC), summing to 93 min.", "The learned potential PET-OMat, finite-difference Hessian to precondition DFT's relaxation, 3 runs (16 atoms): 8 to 13 s each on 4 vCPUs (AMD EPYC), summing to 29 s.", "VASP, r²SCAN relaxation, 3 runs (16 atoms, spin-polarised): from 12 min (24 k-points, 3 steps) to 33 min (3×3×3 k-mesh, 7 steps) on 16 vCPUs (AMD EPYC), summing to 59 min.", "VASP, r²SCAN single point with band energies (16 atoms, 96 k-points, bands at 147 k-points, spin-polarised): 31 min on 16 vCPUs (AMD EPYC).", "Together these used 53 vCPU-hours."]}}